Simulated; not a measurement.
{"material": "amorphous SiO₂/largely crystalline HfO₂ with an oxide layer of 75% La and 25% Hg", "family": "dipole layers between amorphous silica and largely crystalline hafnia", "design": {"dopant": "La", "codopant": "Hg", "share": 25}, "added_cations_1e14_per_cm2": {"Hg": 1.81, "La": 5.44}, "method": "Learned potentials made this structure. NEP89 quenched the two films, and PET-MAD relaxed them, and then, with every mass set to 25 u, melted the middle of the stack at 5000 K, held it at 3200 K for 4.5 ps, cooled it to 1400 K in 9 ps and then to 100 K, and relaxed it. r²SCAN at 500 eV (PAW, Γ point, dipole correction) then relaxed it for up to 12 steps, towards 0.12 eV/Å. Atoms tagged 0 stayed where the potentials put them, and those tagged 2 moved as one body. The undoped stacks' and crystalline oxides' values were calculated beforehand in the DFT code, with the same PAW files. A threshold shift is the vacuum step of a blank, which is the same stack with a layer of HfO₂, less this stack's.", "check_against_measurements": "This method missed its check: for six elements, differences between mean shifts were 0.32 V off, where 0.25 was allowed and predicting no change gives 0.44. That supports a large change's direction, and not its size. The other quantities are unchecked. No measured shift was compared for Hg.", "limits": "There is no silicon channel, gate metal or fixed charge, and the layer was put at the interface by hand. The potentials have no explicit long-range electrostatics. PET-MAD's energies favour large dipoles more than r²SCAN's do, so it probably exaggerates differences between layers. The slab's free faces can set its gap. The melt's height is fixed by an assumed volume for each oxide, which the added thickness mostly repeats.", "note": "This is one small glass. Its step scatters from glass to glass by 0.6 to 1.2 V, depending on the layer, so only the mean of many is a prediction. A state's shares are as the DFT code divides it among the atoms, and another division would give other shares.", "zero_of_the_shifts": "The blank only adds HfO₂ to HfO₂, which should shift nothing, yet its vacuum step lies 0.26 ± 0.05 V from that of the stack with no layer, for an unknown cause. So the zero of these shifts is unsure by about that much, and those from the blank were mostly more negative than the measured ones.", "threshold_shift_of_all_cells_V": {"mean": -0.756, "standard_error": 0.068, "cells": 102, "mean_from_the_stack_with_no_layer": -0.483}, "r2SCAN": {"vacuum_step_hafnia_less_silica_eV": -1.475, "slab_gap_eV": 4.209, "highest_filled_state_shares": {"O": 0.92, "Si": 0.02, "Hf": 0.0, "La": 0.02, "Hg": 0.05}, "lowest_empty_state_shares": {"O": 0.54, "Si": 0.05, "Hf": 0.04, "La": 0.15, "Hg": 0.22}, "threshold_shift_V": -0.117, "largest_force_left_eV_per_angstrom": 0.081, "dopants": {"Hg": {"effective_coordination_number": 2.01, "oxygen_bond_angstrom": 1.963, "share_of_its_oxygens_on_Si": 1.0, "share_of_its_oxygens_on_Hf": 0.0}, "La": {"effective_coordination_number": 5.5, "oxygen_bond_angstrom": 2.41, "share_of_its_oxygens_on_Si": 0.63, "share_of_its_oxygens_on_Hf": 0.56}}, "Si_O_Si_bridges": 38, "oxygens_on_one_Si": 20, "O_O_bonds": 0}, "structure_from_the_learned_potentials": {"cell_angstrom": [10.5, 10.5, 29.0], "elements": "O O O Si O Si O Si O O O Si Si O Si O Si O O Si O O O Si Si O O O Si Si O Si O Si O Si O Si O Si O O Si O Si O O O O Si O O O O O O O O O O Si O Si O Si O O O O O Si O O O O O Hf O Hf Hf Hf Hf O O O O Hf O O Hf O O Hf O O Hf O O Hf O O O Hf O O O O Hf O Hf Hf O O O Hf O Hf O Hf O Hf O O Hf O O O O O O O O O O Hf Hf O Hf O Hf O O Hf O O O La O O La La O O La La Hg Hg O O O La O O", "tags": "0001011001011100000101101101110001101010100110110100101011000011010100011111211122112121222222122211211121212212221112121112222121121121221221121111111111111111111", "positions_angstrom": [[5.747, 2.725, 7.489], [1.735, 3.892, 5.521], [0.318, 4.396, 7.667], [6.368, 2.902, 8.992], [6.294, 5.914, 7.349], [3.882, 1.994, 16.362], [1.4, 4.032, 10.055], [0.259, 4.372, 6.04], [9.318, 0.576, 5.259], [6.295, 6.028, 14.214], [5.131, 6.697, 5.254], [0.378, 10.324, 11.053], [0.509, 5.05, 9.166], [6.834, 0.567, 13.349], [8.843, 1.992, 5.919], [10.344, 5.91, 5.637], [7.461, 5.685, 8.452], [9.013, 8.357, 5.899], [1.593, 8.544, 7.623], [6.286, 7.562, 10.789], [6.5, 4.325, 5.298], [5.57, 8.763, 9.814], [1.689, 0.671, 11.572], [5.953, 2.95, 5.9], [1.561, 8.084, 9.174], [5.206, 6.832, 11.806], [3.918, 0.04, 8.486], [9.611, 5.272, 9.963], [10.373, 5.473, 16.198], [4.253, 8.926, 8.867], [9.634, 3.344, 5.429], [9.035, 6.769, 6.101], [1.346, 0.962, 8.292], [2.267, 0.942, 13.104], [7.017, 1.57, 9.573], [6.416, 5.857, 5.72], [0.65, 8.996, 10.143], [2.049, 9.017, 6.14], [0.185, 5.554, 17.868], [10.226, 0.905, 8.322], [6.949, 6.472, 9.778], [4.352, 7.884, 7.592], [3.193, 3.701, 6.249], [1.191, 6.528, 9.12], [4.964, 6.326, 13.344], [0.735, 9.336, 5.283], [3.048, 8.33, 9.767], [4.614, 0.73, 15.682], [9.304, 1.963, 7.488], [4.336, 3.376, 13.776], [8.743, 6.346, 7.674], [9.842, 10.011, 7.595], [8.041, 2.214, 14.911], [4.4, 3.028, 5.336], [9.924, 9.921, 12.276], [3.531, 5.275, 6.73], [2.297, 1.972, 16.567], [7.356, 8.38, 11.619], [7.236, 1.981, 5.584], [2.794, 10.474, 6.248], [9.833, 9.723, 5.995], [7.792, 6.409, 5.146], [7.241, 2.154, 13.495], [5.291, 3.524, 10.036], [3.943, 6.858, 6.356], [9.953, 0.769, 9.957], [7.516, 4.09, 8.768], [8.252, 2.38, 12.252], [2.828, 7.73, 5.543], [3.059, 2.506, 7.371], [2.815, 0.906, 7.601], [5.867, 3.012, 13.389], [3.907, 10.423, 18.201], [0.461, 0.092, 18.095], [2.239, 2.731, 20.004], [5.676, 5.493, 20.103], [0.42, 5.638, 23.424], [4.425, 2.496, 17.891], [9.036, 4.088, 18.462], [0.443, 1.465, 19.665], [2.171, 8.302, 22.319], [7.418, 5.639, 23.424], [2.175, 5.588, 19.666], [4.247, 3.319, 15.424], [7.42, 6.891, 21.84], [5.671, 0.247, 19.99], [9.169, 8.302, 22.322], [0.104, 2.792, 18.09], [7.417, 4.167, 22.036], [5.666, 3.051, 22.326], [0.418, 9.417, 22.036], [9.167, 4.491, 23.851], [7.42, 0.386, 23.43], [7.417, 1.64, 21.848], [7.267, 5.311, 18.121], [0.419, 0.385, 23.43], [5.673, 9.739, 23.852], [2.169, 4.488, 23.854], [3.849, 9.268, 15.192], [9.214, 9.716, 16.18], [7.422, 9.42, 22.033], [5.704, 8.035, 20.172], [7.444, 6.698, 19.75], [2.138, 0.228, 19.955], [5.664, 1.683, 23.803], [7.377, 7.948, 18.126], [2.167, 6.931, 23.792], [0.428, 6.716, 19.683], [5.669, 6.934, 23.794], [3.918, 5.638, 23.422], [5.759, 4.029, 18.69], [3.915, 4.165, 22.034], [9.167, 9.737, 23.854], [9.17, 1.681, 23.803], [2.136, 9.315, 18.424], [9.13, 8.067, 20.12], [5.612, 9.273, 18.536], [2.166, 1.678, 23.805], [9.235, 9.367, 18.334], [5.666, 4.493, 23.848], [3.87, 1.332, 19.736], [3.086, 10.107, 13.556], [5.615, 8.89, 16.29], [2.167, 3.048, 22.329], [0.418, 6.89, 21.839], [3.919, 6.891, 21.839], [2.171, 9.736, 23.849], [5.595, 2.752, 20.225], [9.171, 6.932, 23.796], [9.112, 4.432, 16.342], [3.963, 7.917, 18.215], [0.418, 1.638, 21.847], [2.166, 8.062, 20.143], [4.381, 5.288, 17.884], [9.167, 3.05, 22.328], [3.926, 6.605, 19.717], [3.916, 1.639, 21.847], [5.672, 8.302, 22.32], [9.17, 5.524, 19.901], [3.921, 0.386, 23.43], [3.923, 9.418, 22.036], [9.144, 2.791, 20.192], [7.431, 1.35, 19.745], [0.419, 4.165, 22.037], [7.399, 2.771, 18.261], [1.079, 4.479, 15.718], [6.059, 6.572, 16.327], [4.078, 4.91, 13.283], [0.392, 8.102, 18.225], [7.13, 0.169, 15.696], [7.689, 0.052, 11.155], [7.321, 0.006, 18.087], [10.218, 6.855, 15.418], [0.235, 8.977, 14.681], [2.245, 4.114, 17.834], [8.922, 3.849, 11.118], [3.357, 3.807, 9.999], [2.198, 9.092, 16.198], [3.226, 2.306, 13.166], [0.996, 1.002, 14.116], [10.492, 2.338, 15.68], [4.182, 7.447, 14.306], [9.171, 0.27, 19.833]]}, "structure_after_r2SCAN": {"cell_angstrom": [10.5, 10.5, 29.0], "elements": "O O O Si O Si O Si O O O Si Si O Si O Si O O Si O O O Si Si O O O Si Si O Si O Si O Si O Si O Si O O Si O Si O O O O Si O O O O O O O O O O Si O Si O Si O O O O O Si O O O O O Hf O Hf Hf Hf Hf O O O O Hf O O Hf O O Hf O O Hf O O Hf O O O Hf O O O O Hf O Hf Hf O O O Hf O Hf O Hf O Hf O O Hf O O O O O O O O O O Hf Hf O Hf O Hf O O Hf O O O La O O La La O O La La Hg Hg O O O La O O", "tags": "0001011001011100000101101101110001101010100110110100101011000011010100011111211122112121222222122211211121212212221112121112222121121121221221121111111111111111111", "positions_angstrom": [[5.747, 2.725, 7.489], [1.735, 3.892, 5.521], [0.318, 4.396, 7.667], [6.35, 2.925, 8.983], [6.294, 5.914, 7.349], [3.684, 2.038, 16.0], [1.377, 4.003, 10.054], [0.259, 4.372, 6.04], [9.318, 0.576, 5.259], [6.076, 5.96, 13.896], [5.131, 6.697, 5.254], [0.315, 10.279, 10.934], [0.533, 5.049, 9.156], [6.616, 0.657, 13.026], [8.843, 1.992, 5.919], [10.344, 5.91, 5.637], [7.461, 5.685, 8.452], [9.013, 8.357, 5.899], [1.593, 8.544, 7.623], [6.228, 7.559, 10.724], [6.5, 4.325, 5.298], [5.607, 8.792, 9.734], [1.638, 0.648, 11.294], [5.953, 2.95, 5.9], [1.582, 8.056, 9.158], [5.011, 6.838, 11.544], [3.918, 0.04, 8.486], [9.648, 5.343, 9.946], [10.15, 5.465, 15.777], [4.249, 8.941, 8.847], [9.634, 3.344, 5.429], [9.035, 6.769, 6.101], [1.346, 0.962, 8.292], [2.227, 0.957, 12.797], [6.955, 1.559, 9.508], [6.416, 5.857, 5.72], [0.58, 8.921, 10.076], [2.049, 9.017, 6.14], [-0.033, 5.611, 17.437], [10.226, 0.905, 8.322], [6.979, 6.492, 9.763], [4.352, 7.884, 7.592], [3.193, 3.701, 6.249], [1.288, 6.486, 9.092], [4.744, 6.314, 13.06], [0.735, 9.336, 5.283], [3.049, 8.363, 9.766], [4.413, 0.772, 15.332], [9.304, 1.963, 7.488], [4.204, 3.416, 13.431], [8.743, 6.346, 7.674], [9.842, 10.011, 7.595], [7.829, 2.245, 14.645], [4.4, 3.028, 5.336], [9.874, 9.883, 12.167], [3.531, 5.275, 6.73], [2.104, 2.02, 16.217], [7.221, 8.342, 11.672], [7.236, 1.981, 5.584], [2.794, 10.474, 6.248], [9.833, 9.723, 5.995], [7.792, 6.409, 5.146], [7.082, 2.22, 13.206], [5.284, 3.582, 10.004], [3.943, 6.858, 6.356], [9.878, 0.742, 9.912], [7.516, 4.09, 8.768], [8.205, 2.371, 12.051], [2.828, 7.73, 5.543], [3.059, 2.506, 7.371], [2.815, 0.906, 7.601], [5.756, 3.133, 13.063], [3.687, 10.492, 17.806], [0.242, 0.168, 17.691], [2.026, 2.813, 19.583], [5.463, 5.56, 19.706], [0.198, 5.722, 23.001], [4.224, 2.56, 17.511], [8.823, 4.152, 18.048], [0.228, 1.538, 19.255], [1.949, 8.386, 21.896], [7.197, 5.722, 23.001], [1.951, 5.672, 19.24], [4.069, 3.357, 15.067], [7.199, 6.975, 21.417], [5.446, 0.325, 19.594], [8.947, 8.386, 21.899], [-0.104, 2.857, 17.691], [7.196, 4.251, 21.613], [5.444, 3.135, 21.903], [0.197, 9.501, 21.613], [8.946, 4.574, 23.428], [7.199, 0.47, 23.007], [7.195, 1.724, 21.425], [7.054, 5.38, 17.731], [0.198, 0.469, 23.007], [5.452, 9.823, 23.428], [1.947, 4.572, 23.43], [3.675, 9.294, 14.877], [8.995, 9.771, 15.821], [7.2, 9.503, 21.61], [5.482, 8.102, 19.761], [7.237, 6.765, 19.342], [1.917, 0.305, 19.552], [5.442, 1.767, 23.379], [7.173, 8.023, 17.737], [1.946, 7.015, 23.368], [0.212, 6.781, 19.256], [5.447, 7.018, 23.371], [3.696, 5.722, 22.999], [5.546, 4.099, 18.293], [3.694, 4.249, 21.611], [8.945, 9.821, 23.431], [8.949, 1.765, 23.379], [1.91, 9.392, 18.024], [8.915, 8.143, 19.709], [5.393, 9.349, 18.158], [1.945, 1.762, 23.382], [9.015, 9.439, 17.957], [5.445, 4.577, 23.425], [3.648, 1.404, 19.33], [3.048, 10.117, 13.205], [5.431, 8.946, 15.93], [1.945, 3.132, 21.906], [0.197, 6.974, 21.416], [3.698, 6.975, 21.415], [1.95, 9.82, 23.426], [5.384, 2.828, 19.818], [8.95, 7.016, 23.373], [8.884, 4.444, 15.938], [3.758, 7.988, 17.8], [0.197, 1.722, 21.424], [1.951, 8.137, 19.723], [4.167, 5.362, 17.498], [8.945, 3.134, 21.904], [3.71, 6.672, 19.297], [3.694, 1.723, 21.424], [5.45, 8.386, 21.896], [8.966, 5.599, 19.483], [3.7, 0.47, 23.006], [3.702, 9.502, 21.612], [8.92, 2.874, 19.773], [7.214, 1.432, 19.339], [0.197, 4.249, 21.614], [7.18, 2.839, 17.853], [0.858, 4.479, 15.293], [5.864, 6.63, 15.966], [3.839, 4.924, 12.929], [0.173, 8.169, 17.805], [6.925, 0.206, 15.356], [7.592, -0.011, 10.992], [7.109, 0.073, 17.724], [9.973, 6.83, 14.986], [0.041, 8.942, 14.38], [2.034, 4.182, 17.418], [8.95, 3.869, 11.028], [3.337, 3.794, 9.977], [2.002, 9.149, 15.834], [3.18, 2.31, 12.77], [0.964, 1.076, 13.794], [10.304, 2.316, 15.315], [3.992, 7.434, 14.031], [8.959, 0.354, 19.44]]}, "run_times": ["melt and quench of 2 cells with the learned potential PET-MAD, 64 runs (163 atoms): 2,840 to 6,545 s each on 4 vCPUs (AMD EPYC, Intel Xeon).", "r²SCAN relaxation, 112 runs (163 atoms): 130 to 1,193 s each on 16 vCPUs (AMD EPYC, Intel Xeon).", "HSE06 single point, 4 runs (163 atoms): 837 to 1,008 s each on 16 vCPUs (Intel Xeon)."]}